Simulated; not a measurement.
{"formula": "ZnGeAs2", "space_group": "I-42d", "property": "sound speeds, the Debye temperature, and rough estimates of the thermal conductivity", "method": {"name": "Christoffel's equation for sound, starting from the crystal as relaxed in revPBE+D3", "program": "dft", "run_in": "revPBE+D3", "by_quantity": ["Debye temperature, longitudinal speed of sound, transverse speed of sound: revPBE+D3, from the elastic constants"], "in_general": "The elastic constants, from strained cells in the ground state's own method, give the speeds and the Debye temperature. Cahill's model gives the conductivity of a glass, and Slack's formula a rough one for the crystal, with no scattering calculated and the anharmonicity guessed from Poisson's ratio. In our test on 51 measured crystals, with r²SCAN's elastic constants, Slack's was typically off by a factor of 2.6, either way. The ground state's own program gives the stresses. Our own scripts fit the elastic constants to them, and apply the published formulas."}, "values": {"longitudinal_sound_speed_of_a_polycrystal_in_km/s": 4.77, "shear_sound_speed_of_a_polycrystal_in_km/s": 2.71, "Debye_mean_of_the_sound_speeds_in_km/s": 2.98, "highest_sound_speed_in_any_direction_in_km/s": 5.1, "lowest_sound_speed_in_any_direction_in_km/s": 2.18, "acoustic_impedance_of_a_polycrystal_in_MRayl": 25.7, "Debye_temperature_from_the_elastic_constants_in_K": 316, "least_lattice_thermal_conductivity_at_300_K_by_Cahill's_model_in_W/(m_K)": 0.67, "lattice_thermal_conductivity_at_300_K_by_Slack's_formula_in_W/(m_K)": 7.0}, "structure": {"cell": {"a": 5.64, "c": 11.136}, "sites": [["Zn", "4a", 0, 0, 0], ["Ge", "4b", 0, 0, 0.5], ["As", "8d", 0.2494, 0.25, 0.125]], "relaxed_in": "revPBE+D3", "starting_structure": "a measured one from the Crystallography Open Database"}, "notes_on_the_results": {"notes": ["Sound, from the elastic constants by the DFT code's revPBE+D3: in a polycrystal 4.77 km/s lengthwise and 2.71 in shear, from a bulk modulus of 69.9 GPa, a shear modulus of 39.7 GPa and a density of 5.40 g/cm³. Its acoustic impedance is 25.7 MRayl.", "The three waves' speeds in km/s are 4.41, 3.14 and 3.11 along a; 4.38, 3.14 and 3.14 along c. Over all directions they range from 2.18 to 5.10.", "Debye temperature: 316 K, from a mean speed of 2.98 km/s, which is over the single crystal's directions and weights the slowest waves most.", "Cahill's model gives 0.67 W/(m K) at 300 K for the conductivity that its lattice would have as a glass, which is roughly the least that it could have.", "Slack's formula gives 7 W/(m K) at 300 K, for 8 atoms in the primitive cell and a Grüneisen parameter of 1.56, which is only guessed from Poisson's ratio, 0.26. No scattering of phonons was calculated."]}, "run_times": {"this_calculation": ["revPBE+D3 relaxation in a fixed cell for the elastic constants, 4 runs (8 atoms, 12×12×12 k-mesh, 5 steps): 2.1 to 4.2 min each on 16 vCPUs (Intel Xeon), summing to 11 min."]}}